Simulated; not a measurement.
{"formula": "Sr2Sb2S5", "space_group": "P2_1/c", "property": "Mössbauer parameters", "of": {"nucleus": "121Sb"}, "method": {"name": "r²SCAN+rVV10", "program": "dft", "known_error": "In our tests its isomer shifts missed 16 measured ones by 0.5 mm/s on average, and its quadrupole couplings missed 83 measured ones of various elements, three of them Sb's, by 10% in the median."}, "notes": ["The parameters are for atoms at rest. Velocities are for the γ ray of 37.13 keV. The coupling is eQVzz, for the ground level's tabulated quadrupole moment Q of −543 mb (Stone, IAEA, INDC(NDS)-0833, 2021). A site's number counts its element's sites in the structure's order.", "The isomer shift is against InSb, from the density at the nucleus by a straight line that is fitted to the measured shifts of 16 sites. In our tests that line put InSb itself at +0.47 mm/s, and not at zero. How well it ranks similar crystals hasn't been tested.", "Spin–orbit coupling is left out, which can move the gradients at and beside Sb. In our tests it moved some heavy elements' by next to nothing, and Bi's in Bi₂Se₃ by over half.", "The remaining notes are on the crystal's structure and ground state.", "The gap in r²SCAN+rVV10 is typically 20 to 30% too narrow, by our tests."], "structure": {"cell": {"a": 15.493, "b": 5.901, "c": 11.742, "beta": 110.46}, "sites": [["Sr", "4e", 0.1057, 0.1983, 0.3127], ["Sr", "4e", 0.3351, 0.2208, 0.1682], ["Sb", "4e", 0.1307, 0.7478, 0.5741], ["Sb", "4e", 0.3876, 0.6497, 0.9548], ["S", "4e", 0.1011, 0.7006, 0.2652], ["S", "4e", 0.1221, 0.1668, 0.0664], ["S", "4e", 0.2991, 0.7221, 0.1581], ["S", "4e", 0.3073, 0.2089, 0.4063], ["S", "4e", 0.4998, 0.0173, 0.6479]], "relaxed_in": "r²SCAN+rVV10", "starting_structure": "a guess, made by putting other elements into another crystal's structure, and relaxing or resizing it with learned potentials"}, "values": {"sites": {"Sb1": {"isomer_shift_mm_per_s": -3.4, "quadrupole_coupling_mm_per_s": 10.66, "Vzz_1e21_V_per_m2": -24.3, "asymmetry": 0.06, "Vzz_axis": "at 59° to its shortest bond (to S)"}, "Sb2": {"isomer_shift_mm_per_s": -4.72, "quadrupole_coupling_mm_per_s": 11.38, "Vzz_1e21_V_per_m2": -26.0, "asymmetry": 0.42, "Vzz_axis": "at 34° to its shortest bond (to S)"}}, "mean_isomer_shift_mm_per_s": -4.06}, "ground_state": {"method": "r²SCAN+rVV10", "program": "dft", "energy_above_hull_meV_per_atom": 2, "magnetic_order": "none"}, "notes_on_the_results": {"notes": ["By Löwdin's projections, Sb1's valence shell holds 1.71 s and 2.48 p electrons, of which the p orbital along the axis of Vzz holds 1.01 electrons, and the two across it 0.73 each on average; Sb2's valence shell holds 1.79 s and 2.39 p electrons, of which the p orbital along the axis of Vzz holds 0.95 electrons, and the two across it 0.72 each on average. These counts move charge from anions to cations, so they compare only between sites with like neighbours, and to about 0.03 electron. In our tests such counts followed large changes of a gradient, but not always those of about 10%. In a few test crystals an s electron was worth about −19 mm/s of shift, and a p electron +1."]}, "run_times": {"this_property": ["r²SCAN+rVV10 single point with electric field gradients (36 atoms, 50 k-points): 35 s on 16 vCPUs (AMD EPYC).", "r²SCAN+rVV10 single point (36 atoms, 50 k-points): 44 s on 16 vCPUs (AMD EPYC).", "Together these used 21 vCPU-minutes."]}}